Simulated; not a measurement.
{"formula": "BaSe2S", "space_group": "Cc", "property": "spin–orbit splittings at the band edges", "method": {"name": "r²SCAN with spin–orbit coupling", "program": "dft", "known_error": "In our tests on 11 semiconductors with no atom heavier than tellurium, r²SCAN's split-off energies were typically 5% under the measured ones (in Carrier and Wei, arXiv:cond-mat/0403409), while its gaps are usually too narrow, and its spin splittings have had only one test against measurement (Sakano et al., arXiv:1205.3005)."}, "notes": ["The bands, and so the gap, were made self-consistent with spin–orbit coupling, with no atom moved.", "Coordinates of k are in the reciprocal axes of the conventional cell.", "The remaining notes are on the crystal's structure and ground state.", "The gap in r²SCAN+rVV10 is typically 20 to 30% too narrow, by our tests."], "structure": {"cell": {"a": 11.148, "b": 5.793, "c": 8.351, "beta": 104.11}, "sites": [["Ba", "4a", 0, 0.1491, 0], ["Se", "4a", 0.1007, 0.3601, 0.6803], ["Se", "4a", 0.4052, 0.1466, 0.8197], ["S", "4a", 0.2477, 0.1629, 0.5893]], "relaxed_in": "r²SCAN+rVV10", "starting_structure": "a calculated one from the Alexandria database"}, "values": {"r²SCAN_gap_without_the_coupling_eV": 1.94, "r²SCAN_gap_with_the_coupling_eV": 1.93, "valence_top_at": "near k = (0.48, 0.5, −0.46)", "conduction_bottom_at": "zone-boundary point k = (1, 0, 0)", "valence_spin_splitting_meV": 8, "valence_spin_splitting_coefficient_α_eV_Å": 0.13, "conduction_spin_splitting_meV": 0, "conduction_spin_splitting_coefficient_α_eV_Å": 0.06}, "ground_state": {"method": "r²SCAN+rVV10", "program": "dft", "energy_above_hull_meV_per_atom": 178, "magnetic_order": "none"}, "notes_on_the_results": {"notes": ["Without the coupling, neither edge is a threefold level that lies clear of the other bands, so no split-off energy is given.", "Spins at the valence edge: the band's two branches lie 7.6 meV apart. The edge lies 0.032 Å⁻¹ from the zone-boundary point k = (0.5, 0.5, −0.5), where time reversal makes them meet, and under 1 meV higher than the band there. Near that point they part by 2αk, with a linear coefficient α of 0.13 eV Å roughly along [0 2 3], under 0.05 roughly along [3 −1 2], and next to nothing at right angles to both. The spins mix Rashba's pattern with Dresselhaus's. Their component along any one axis makes up at most 88% of their squared length, with each direction of k weighted by its splitting squared. The points that are equivalent to it, or nearly, have other axes, and over them all the share is 83%. Rashba's pattern makes up 35% of the spins' squared length, with the same weights.", "Spins at the conduction edge: the band's two branches lie within 1 meV of each other. Near the zone-boundary point k = (1, 0, 0) they part by 2αk, with a linear coefficient α of 0.06 eV Å along [0 1 0], under 0.05 along [1 0 2], and next to nothing at right angles to both. The spins mix Rashba's pattern with Dresselhaus's. Their component along any one axis makes up at most 74% of their squared length, with each direction of k weighted by its splitting squared. Rashba's pattern makes up 77% of the spins' squared length, with the same weights.", "The remaining notes are on the crystal's structure and ground state.", "Another structure of this formula, one from OQMD in space group P-42_1m, lies 126 meV per atom below the crystal."]}, "run_times": {"this_property": ["r²SCAN single point, 2 runs (8 atoms): 14 s (45 k-points) and 18 s (180 k-points) on 4 vCPUs (Intel Xeon).", "r²SCAN single point with band energies, 2 runs (8 atoms, 45 k-points): 21 s (bands at 43 k-points) and 26 s (bands at 86 k-points) on 4 vCPUs (Intel Xeon).", "r²SCAN+SOC single point with band energies (8 atoms, 45 k-points, with a search for the band edges over many further k-points): 68 s on 16 vCPUs (Intel Xeon).", "Together these used 23 vCPU-minutes."]}}